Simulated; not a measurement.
{"formula": "MgHfCo4", "space_group": "F-43m", "property": "magnetic moments under pressure", "method": {"name": "r²SCAN, from cells of slightly less and more volume with the shape and atoms relaxed, at 0 K", "program": "dft", "known_error": "In our tests of r²SCAN on three strongly magnetic metals, the net moment's fall with pressure was within 12% of the measured one in two of them, but three times too small in YFe₂, and in 29 crystals whose d ln m/d ln V was 1 or more, another meta-GGA found no magnetic order in half, and typically differed by a factor of two in the rest."}, "notes": ["The values leave out spin–orbit coupling.", "The remaining notes are on the crystal's structure and ground state.", "r²SCAN puts the magnetic metals Cr, Fe and Co too low in energy beside many of their compounds, so one that has been made can seem unstable, most of all where that element is among its competing phases.", "r²SCAN can give a metal moments that are too large, or that the real one lacks, and can choose the wrong order."], "caution": "Some of these results are doubtful; see the notes after them.", "values": {"log_moment_slope_with_log_volume": 1.26, "hydrostatic_bulk_modulus_GPa": 151}, "structure": {"cell": {"a": 6.836}, "sites": [["Mg", "4a", 0, 0, 0], ["Hf", "4c", 0.25, 0.25, 0.25], ["Co", "16e", 0.6245, 0.6245, 0.6245]], "relaxed_in": "r²SCAN", "starting_structure": "a calculated one from the Open Quantum Materials Database"}, "ground_state": {"method": "r²SCAN", "program": "dft", "energy_above_hull_meV_per_atom": 10, "magnetic_order": "ferromagnetic"}, "notes_on_the_results": {"notes": ["With 2% less and more volume (steps of 0.02 in ln V), and the shape and atoms relaxed, in the same magnetic order, the pressure changes by +3.12 and −2.91 GPa, which is a bulk modulus of 151 GPa.", "The integral of the spin density's size, which is 1.30 μB per atom, changes by −2.67% when squeezed and by +2.38% when stretched, so d ln m/d ln V is 1.26. The net moment changes by −0.161 and +0.134 μB per formula unit.", "Its elastic constants didn't settle whether the structure is mechanically stable, and these results are for it with its symmetry kept."]}, "run_times": {"this_property": ["r²SCAN relaxation in a fixed cell, 3 runs (6 atoms, 10×10×10 k-mesh, spin-polarised, 3 steps): 10 to 12 s each on 16 vCPUs (AMD EPYC), summing to 33 s."]}}